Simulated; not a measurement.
{"formula": "CrMnFe14", "space_group": "Cmmm", "property": "electric field gradients and quadrupole couplings", "method": {"name": "r²SCAN", "program": "dft", "known_error": "In our tests on 74 crystals, none a known magnet or with a U, 83 quadrupole couplings lay typically 10% from the measured ones, but small ones can be far off, and in four salts with nearly degenerate d orbitals Fe's Mössbauer splittings were mostly 1.6 to 3 times too large."}, "notes": ["The gradients are for atoms at rest. Vzz is the tensor's principal value of largest size. A coupling is the size of eQVzz/h, for the isotope's tabulated quadrupole moment Q (Stone, IAEA, INDC(NDS)-0833, 2021). A site's number counts its element's sites in the structure's order.", "The gradients are those of the magnetic state, whose order, uneven filling of the orbitals or slight distortion can give a site a gradient or an asymmetry that the structure's symmetry forbids. Where it makes a site's atoms differ, the largest is given. An NQR line leaves out the hyperfine field of that order, which would split it.", "The remaining notes are on the crystal's structure and ground state.", "r²SCAN puts the magnetic metals Cr, Fe and Co too low in energy beside many of their compounds, so one that has been made can seem unstable, most of all where that element is among its competing phases.", "r²SCAN can give a metal moments that are too large, or that the real one lacks, and can choose the wrong order."], "caution": "Some of these results are doubtful; see the notes after them.", "values": {"sites": {"Cr": {"Vzz_1e21_V_per_m2": -0.58, "asymmetry": 0.45, "isotope": "53Cr", "quadrupole_coupling_size_MHz": 2.09, "highest_NQR_line_MHz": 1.08}, "Mn": {"Vzz_1e21_V_per_m2": 3.74, "asymmetry": 0.64, "Vzz_axis": "along a", "isotope": "55Mn", "quadrupole_coupling_size_MHz": 29.8, "highest_NQR_line_MHz": 8.38}, "Fe1": {"Vzz_1e21_V_per_m2": 0.78, "asymmetry": 0.24}, "Fe2": {"Vzz_1e21_V_per_m2": -0.91, "asymmetry": 0.33}, "Fe3": {"Vzz_1e21_V_per_m2": 6.21, "asymmetry": 0.02}, "Fe4": {"Vzz_1e21_V_per_m2": -0.61, "asymmetry": 0.58}, "Fe5": {"Vzz_1e21_V_per_m2": 1.99, "asymmetry": 0.2}, "Fe6": {"Vzz_1e21_V_per_m2": 2.39, "asymmetry": 0.33}}}, "structure": {"cell": {"a": 5.753, "b": 8.128, "c": 8.143}, "sites": [["Cr", "2a", 0, 0, 0], ["Mn", "2b", 0.5, 0, 0], ["Fe", "2c", 0.5, 0, 0.5], ["Fe", "2d", 0, 0, 0.5], ["Fe", "4e", 0.25, 0.25, 0], ["Fe", "4f", 0.25, 0.25, 0.5], ["Fe", "8n", 0, 0.2531, 0.2481], ["Fe", "8o", 0.2506, 0, 0.2574]], "relaxed_in": "r²SCAN", "starting_structure": "a calculated one from the Alexandria database"}, "ground_state": {"method": "r²SCAN", "program": "dft", "energy_above_hull_meV_per_atom": 40, "magnetic_order": "ferrimagnetic"}, "notes_on_the_results": {"notes": ["By Löwdin's projections, Mn's d orbitals hold 5.84 electrons, and dxy + dx²−y² − (dxz + dyz)/2 − dz² is +0.06, with z along the axis of Vzz. These counts move charge from anions to cations, so they compare only between sites with like neighbours, and to about 0.03 electron. A positive imbalance makes Vzz more positive, but uneven p orbitals, which aren't counted, often outweigh it.", "At Cr, Fe1, Fe2, Fe3, Fe4, Fe5 and Fe6, a coarser mesh of k-points may change the gradient by up to a quarter, or by 0.04 × 10²¹ V/m² where it is small."]}, "run_times": {"this_property": ["r²SCAN single point with electric field gradients, 2 runs (16 atoms, spin-polarised): 53 s (500 k-points) and 97 s (968 k-points) on 16 vCPUs (AMD EPYC).", "r²SCAN single point (16 atoms, 1,024 k-points, spin-polarised): 4.0 min on 16 vCPUs (Intel Xeon).", "Together these used 1.7 vCPU-hours."]}}